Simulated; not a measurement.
{"conductor": "TaC (rock salt)", "space_group": "Fm-3m (225)", "shape": "a free-standing wire along [110]", "atoms_in_the_bare_cut's_repeat": "Ta12C12", "nominal_diameter_nm_at_r²SCAN's_lattice": 1.04, "series": ["The wires of TaC (rock salt) along [110]"], "about": "The ballistic conductance counts the channels that are open along the current, with the atoms at rest. It's the most that this perfect periodic structure could pass, with ideal contacts, and isn't a resistivity: a real line conducts far less once it's longer than a mean free path, and roughness can scatter its surface's states most.", "method": "Plane-wave PAW DFT in VASP, in r²SCAN, PBEsol, RPBE and PBEsol+SOC, at 450 eV, with the datasets C and Ta_pv, about 11 Å of vacuum and no dipole correction. The structure is r²SCAN's, and in PBEsol and RPBE it's scaled evenly to that method's own bulk volume, without being relaxed again. PBEsol+SOC adds spin–orbit coupling to PBEsol's converged potential, without further self-consistency. The self-consistent run, which gives the work function, has a Gaussian smearing of 0.06 eV, and k-points that span 60 Å or more. In its fixed potential we took the bands and their slopes at 56 k-points in r²SCAN, on a mesh that is 3 times as fine near the Fermi level. Our own script then continued each level linearly across its cell of that mesh, found the chemical potential at 300 K, and averaged the number of open channels over the electrons' energies. The bulk's values are calculated likewise, along the same direction. The nominal diameter and cross-section are those of a cylinder that holds the conductor's atoms at the bulk's mean volume for an atom. The excess energy is at 0 K, over as much of the bulk crystal as its atoms make. 1 fΩ m² is 10⁻¹⁵ Ω m², and one quantum is 77.5 µS.", "structure_found_by": "Of the round cuts of about this diameter through the crystal, we took the one that breaks the fewest bonds for its girth and keeps near the formula, by a count of bonds and not by DFT. It keeps r²SCAN's bulk lattice along its axis, in the shortest repeat. PBEsol relaxed all its atoms, both as cut and from a shaken start with no symmetry. The shaken one ended no lower, to within 8 meV, so r²SCAN then relaxed the other. Longer repeats and other packings weren't searched, so it needn't be the lowest form, and a real wire might reconstruct or break up. r²SCAN's relaxation has 0.1 eV of smearing, and k-points that span 80 Å or more. With those it also tried a start with parallel moments and one with mixed signs. No moment of 0.1 μB stayed that lowers the cell by 3 meV, so the final runs start with no spin. r²SCAN was also searched again with its final run's settings, from parallel and mixed moments, and the lowest settled state is taken if it's over 3 meV lower, in that method alone and with no further relaxation.", "tests": "Our sums gave free electrons' exact conductance within 1% in one, two and three dimensions, but they can miscount at a node or a small gap, usually upwards, unless the mesh there is very fine. Several metals' bulk conductances are within about 1% of those that a second code, our DFT code, gave by another method, and CoSi's and CuAl2's within 3%. A finer mesh moved most tested bulks' by at most about 1%. In six wires, of Cu, Ru, Mo, NiAl, CoSi and NbAs, a cutoff of 600 eV, 5 Å more vacuum or denser k-points in the self-consistent run moved r²SCAN's conductance by at most 1.3%, its excess energy by 0.2% and its work function by 0.09 eV (2%). Two other settings matter more. ", "lab_check": "The conductance hasn't been checked against measurements. The work functions missed our check, on 24 clean faces of ten elements, in films of 1.5 nm or more, against Derry, Kern and Worth's recommended values (as arXiv:1902.07811 quotes them). On average r²SCAN's were 0.28 eV (5.9%) off, PBEsol's 0.20 eV (4.2%) and RPBE's 0.41 eV (8.7%), mostly too low, where our mark was 5%. Their changes between faces were 38 to 43% off, against a mark of 35%, though about 89% had the right sign.", "doubts": ["Some of these results are doubtful; see the notes after them."], "results": {"r²SCAN": {"ballistic_conductance_along": {"[110]": {"in_quanta_of_2e2_over_h": 4.86, "per_area_of_the_cross_section_per_fOhm_m2": 0.445, "the_bulk's_per_fOhm_m2": 1.07, "over_the_bulk's": 0.415, "quanta_with_the_chemical_potential_shifted_by_eV": {"-0.2": 8.29, "-0.1": 5.48, "+0.1": 4.89, "+0.2": 5.05}, "conductivity_over_the_bulk's_if_all_states_had_one_lifetime": 0.184}}, "density_of_states_at_the_chemical_potential_per_eV_and_atom_of_the_conductor": 0.32, "the_bulk's_density_of_states": 0.3, "work_function_eV": 4.61, "excess_energy_eV_per_atom": 0.893, "excess_energy_per_nominal_surface_J_m2": 3.33, "another_state_of_the_spins": {"from": "larger starting moments", "the_cell's_energy_over_the_state_above_eV": 0.0, "moments_muB": {"least": -0.03, "most": 0.11, "sum": 0.19}}}, "PBEsol": {"lengths_scaled_by": 0.9945, "ballistic_conductance_along": {"[110]": {"in_quanta_of_2e2_over_h": 6.76, "per_area_of_the_cross_section_per_fOhm_m2": 0.626, "the_bulk's_per_fOhm_m2": 1.08, "over_the_bulk's": 0.578, "quanta_with_the_chemical_potential_shifted_by_eV": {"-0.2": 7.88, "-0.1": 5.95, "+0.1": 4.79, "+0.2": 5.19}, "conductivity_over_the_bulk's_if_all_states_had_one_lifetime": 0.217}}, "density_of_states_at_the_chemical_potential_per_eV_and_atom_of_the_conductor": 0.531, "the_bulk's_density_of_states": 0.309, "work_function_eV": 4.65, "excess_energy_eV_per_atom": 0.95, "excess_energy_per_nominal_surface_J_m2": 3.59}, "RPBE": {"lengths_scaled_by": 1.0068, "ballistic_conductance_along": {"[110]": {"in_quanta_of_2e2_over_h": 6.07, "per_area_of_the_cross_section_per_fOhm_m2": 0.548, "the_bulk's_per_fOhm_m2": 1.06, "over_the_bulk's": 0.518, "quanta_with_the_chemical_potential_shifted_by_eV": {"-0.2": 8.53, "-0.1": 5.72, "+0.1": 4.65, "+0.2": 5.17}, "conductivity_over_the_bulk's_if_all_states_had_one_lifetime": 0.2}}, "density_of_states_at_the_chemical_potential_per_eV_and_atom_of_the_conductor": 0.512, "the_bulk's_density_of_states": 0.321, "work_function_eV": 4.45, "excess_energy_eV_per_atom": 0.794, "excess_energy_per_nominal_surface_J_m2": 2.93}, "PBEsol+SOC": {"lengths_scaled_by": 0.9945, "ballistic_conductance_along": {"[110]": {"in_quanta_of_2e2_over_h": 6.23, "per_area_of_the_cross_section_per_fOhm_m2": 0.576, "the_bulk's_per_fOhm_m2": 1.08, "over_the_bulk's": 0.534, "quanta_with_the_chemical_potential_shifted_by_eV": {"-0.2": 6.97, "-0.1": 5.96, "+0.1": 4.58, "+0.2": 5.09}, "conductivity_over_the_bulk's_if_all_states_had_one_lifetime": 0.199}}, "density_of_states_at_the_chemical_potential_per_eV_and_atom_of_the_conductor": 0.555, "the_bulk's_density_of_states": 0.312}}, "agreement_on_the_conductance_per_area": {"[110]": {"range_across_methods_as_percent_of_their_mean": 33, "it_is": "below the bulk's in every method"}}, "inside_the_wire": {"about": "In r²SCAN. The shares of the conductance along [110] weigh each state by its projections on the atoms' spheres, which favour d orbitals.", "a_bond_joins_atoms_of_the_ideal_cut_within_A": 2.68, "percent_of_the_bulk's_bonds_lost": 21, "mean_change_in_a_bond's_length_percent": -2.0, "widest_distance_across_between_nuclei_A": 9.4, "percent_of_atoms_that_lost_a_bond": 58, "percent_of_the_conductance_on_those": 78}, "structure_in_r²SCAN": {"repeat_A": [[3.1587, 0.0, 0.0]], "currents'_directions": {"[110]": [1.0, 0.0, 0.0]}, "atoms_A": [["Ta", 0.0, 4.343, 8.375], ["C", 0.0, 6.095, 9.614], ["C", 1.579, 3.319, 9.578], ["C", 1.579, 5.136, 7.009], ["Ta", 1.579, 5.113, 10.882], ["Ta", 1.579, 6.963, 8.266], ["C", 0.0, 2.461, 7.044], ["Ta", 0.0, 2.225, 10.957], ["Ta", 0.0, 6.071, 5.518], ["Ta", 1.579, 1.617, 8.392], ["Ta", 1.579, 3.451, 5.799], ["C", 0.0, 4.269, 12.195], ["C", 0.0, 7.919, 7.032], ["Ta", 0.0, 7.767, 10.796], ["C", 1.579, 7.059, 12.233], ["C", 1.579, 8.886, 9.649], ["C", 0.0, 0.778, 9.469], ["C", 0.0, 4.186, 4.65], ["C", 1.579, 1.742, 12.246], ["C", 1.579, 7.126, 4.633], ["Ta", 0.0, 6.107, 13.247], ["Ta", 0.0, 9.524, 8.414], ["Ta", 1.579, 3.387, 13.288], ["Ta", 1.579, 8.656, 5.837]]}, "notes_on_the_results": {"doubts": ["In r²SCAN two starts ended in different states of the spins. "]}, "run_times": ["r²SCAN relaxation of a bulk crystal, in VASP, 2 runs (2 atoms): 13 to 32 s each on 16 vCPUs (AMD EPYC, Intel Xeon).", "r²SCAN bands of a bulk crystal, in VASP (2 atoms): 261 s on 16 vCPUs (Intel Xeon).", "PBEsol relaxation of a bulk crystal, in VASP, 2 runs (2 atoms): 7 to 17 s each on 16 vCPUs (AMD EPYC, Intel Xeon).", "PBEsol bands of a bulk crystal, in VASP (2 atoms): 81 s on 16 vCPUs (Intel Xeon).", "RPBE relaxation of a bulk crystal, in VASP, 2 runs (2 atoms): 14 to 15 s each on 16 vCPUs (AMD EPYC, Intel Xeon).", "RPBE bands of a bulk crystal, in VASP (2 atoms): 110 s on 16 vCPUs (Intel Xeon).", "PBEsol bands with spin–orbit coupling of a bulk crystal, in VASP (2 atoms): 362 s on 16 vCPUs (Intel Xeon).", "PBEsol relaxation of a wire, in VASP, 2 runs (24 atoms): 316 to 467 s each on 32 vCPUs (AMD EPYC).", "r²SCAN relaxation of a wire, in VASP (24 atoms): 848 s on 32 vCPUs (Intel Xeon).", "r²SCAN single point of a wire, in VASP, 4 runs (24 atoms): 986 to 2,315 s each on 32 vCPUs (AMD EPYC).", "r²SCAN bands of a wire, in VASP (24 atoms): 1,576 s on 32 vCPUs (Intel Xeon).", "r²SCAN single point of a bulk crystal, in VASP (2 atoms): 60 s on 16 vCPUs (AMD EPYC).", "PBEsol bands of a wire, in VASP (24 atoms): 653 s on 32 vCPUs (Intel Xeon).", "PBEsol single point of a bulk crystal, in VASP (2 atoms): 29 s on 16 vCPUs (AMD EPYC).", "RPBE bands of a wire, in VASP (24 atoms): 501 s on 32 vCPUs (AMD EPYC).", "RPBE single point of a bulk crystal, in VASP (2 atoms): 25 s on 16 vCPUs (Intel Xeon).", "PBEsol bands with spin–orbit coupling of a wire, in VASP (24 atoms): 1,939 s on 32 vCPUs (AMD EPYC)."]}